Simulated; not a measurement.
{"material": "NiAs on InGaAs₂(001)", "family": "semiconductors under one contact", "design": {"semiconductor": "InGaAs2", "face": "(001)", "contact": "NiAs"}, "name": "NiAs on InGaAs₂(001)", "semiconductor": "InGaAs2", "semiconductor_face": "(001)", "contact": "NiAs", "contact_structure": "NiAs type", "contact_space_group": "P6_3/mmc", "spin": "none, so any magnetic order is left out", "terminating_element": null, "segregated_element": null, "method": "Periodic cells of alternating semiconductor and contact, each with two interfaces and its own orientation of the contact, which takes the strain. The learned potential PET-MAD chose each cell's endings and arrangement. Our DFT code then relaxed all but the semiconductor's middle in r²SCAN (PAW, 480 eV). A barrier joins r²SCAN's Fermi level to the bulk's HSE06 band edges through the electrostatic potential in that middle, with spin–orbit coupling in the valence edge. It and the interface energy are means of the cell's two interfaces. The interface energy is against the bulk semiconductor and the strained contact, whose strain energy is the learned potential's, at the chemical potentials given, and against the pure element for any added atoms. A relaxation has settled once its forces are under 0.12 eV/Å and the next step promises under 0.03 eV, or once they are under 0.35 eV/Å and two steps have gained under 0.03 eV.", "check_against_measurements": {"summary": "The calculated electron barriers were compared with 84 published values, for cleanly laid metals and a few silicides on 16 semiconductors, and their difference between two semiconductors under one contact was 0.42 eV off (root mean square), or 0.38 eV without two partly finished cases. Diamond, SiC, GaN and ZnO were then set aside, as their barriers had been 0.6 to 1.2 eV off in separate checks of changing the contact, and on the other eleven it was 0.30 eV off, against 0.58 eV for predicting none, with barriers that were 0.16 eV too low on average, and nearly 0.4 eV on ZnS, ZnTe and CdTe. The difference between two contacts on one III–V crystal was worse than predicting none, and so was that between two nitrides or other such compounds on Si or Ge. On Ge, counting a later comparison, six of the seven contacts that were calculated under 0.35 eV measure 0.49 to 0.60. The ordered alloys, InAs, GaSb, AlSb, AlP, BP, BAs, BeTe, CdSe, the polar faces of CdS, compound contacts on any of these but Si and Ge, hole barriers, interface energies and the effect of changing the face are unchecked.", "properties": {"electron barrier": {"bar": "missed, with an error in a change of 0.42 eV, against a bar of 0.40 and 1.50 for predicting no change, once two partly finished cases are counted", "least_change_taken_as_resolved": "0.45 eV"}}, "failed": {"a barrier's change between two contacts on one III–V crystal": "an error in a change of 0.22 eV, against a bar of 0.40 and 0.17 for predicting no change", "a barrier's change between two nitrides or other such compounds on Si or Ge": "an error in a change of 0.36 eV, against a bar of 0.40 and 0.26 for predicting no change"}}, "notes": ["arsenic's chemical potential is against its layers as r²SCAN relaxed them, which lie much further apart than in grey arsenic", "every interface is clean and at 0 K; the search lets the outer 3 to 4 Å of each crystal mix, which for a reactive metal can take up most or all of the contact, as that may be only 11 Å thick", "the search is short and can miss the lowest arrangement, and the barriers have no image lowering or band bending", "the k-mesh is shifted to leave out the zone's centre, so states at a band's very edge aren't sampled; a negative barrier means that the Fermi level lies in the band, and its size is rough", "VASP supplied the band edges' small steps from the k-mesh to the true extrema, and the spin–orbit shift", "InGaAs₂ is an ordered crystal, which stands for the alloy with equal parts"], "caution": "Some of these results are doubtful; see the notes after them.", "electron_barrier_eV": 0.11, "hole_barrier_eV": 0.41, "hse06_band_gap_eV": 0.52, "interface_energy_J_per_m2": 0.92, "values_are": "means over the cells", "cells_without_a_result": 0, "barrier_standard_error_eV": 0.08, "barrier_standard_error_is": "from the 0.14 eV by which such a contact's cells usually scatter", "chemical_potentials_against_the_elements_eV": {"In": -0.5, "Ga": -0.5, "As": -0.29, "Ni": -0.29}, "cells": [{"contact_face": "(10-10)", "contact_strains_percent": [0.5, -5.0], "area_angstrom2": 103.5, "formula": "As106Ga30In36Ni48", "electron_barrier_eV": 0.18, "hole_barrier_eV": 0.34, "interface_energy_J_per_m2": 0.98, "k_mesh": [4, 2, 1], "largest_force_eV_per_angstrom": 0.073, "relaxation_settled": true, "thickest_mixed_layer_angstrom": 0.0, "contact_atoms": 94, "contact_atoms_over_3.6_angstrom_from_the_semiconductors": 62, "structure_from_the_learned_potential": {"lattice_angstrom": [[4.154, 4.154, 0.0], [-12.462, 12.462, 0.0], [-0.7, -0.713, 44.09]], "species": ["As", "As", "As", "As", "As", "As", "As", "As", "As", "As", "As", "As", "Ni", "Ni", "Ni", "Ni", "Ni", "Ni", "Ni", "Ni", "Ni", "Ni", "Ni", "Ni", "As", "As", "As", "As", "As", "As", "In", "In", "In", "In", "In", "In", "As", "As", "As", "As", "As", "As", "Ga", "Ga", "Ga", "Ga", "Ga", "Ga", "As", "As", "As", "As", "As", "As", "In", "In", "In", "In", "In", "In", "As", "As", "As", "As", "As", "As", "Ga", "Ga", "Ga", "Ga", "Ga", "Ga", "As", "As", "As", "As", "As", "As", "In", "In", "In", "In", "In", "In", "As", "As", "As", "As", "As", "As", "Ga", "Ga", "Ga", "Ga", "Ga", "Ga", "As", "As", "As", "As", "As", "As", "In", "In", "In", "In", "In", "In", "As", "As", "As", "As", "As", "As", "Ga", "Ga", "Ga", "Ga", "Ga", "Ga", "As", "As", "As", "As", "As", "As", "In", "In", "In", "In", "In", "In", "As", "As", "As", "As", "As", "As", "Ga", "Ga", "Ga", "Ga", "Ga", "Ga", "As", "As", "As", "As", "As", "As", "In", "In", "In", "In", "In", "In", "As", "As", "As", "As", "Ni", "Ni", "Ni", "Ni", "Ni", "Ni", "Ni", "Ni", "Ni", "Ni", "Ni", "Ni", "As", "As", "As", "As", "As", "As", "As", "As", "As", "As", "As", "As", "Ni", "Ni", "Ni", "Ni", "Ni", "Ni", "Ni", "Ni", "Ni", "Ni", "Ni", "Ni", "As", "As", "As", "As", "As", "As", "As", "As", "As", "As", "As", "As", "Ni", "Ni", "Ni", "Ni", "Ni", "Ni", "Ni", "Ni", "Ni", "Ni", "Ni", "Ni"], "cartesian_positions_angstrom": [[-4.138, 6.242, -19.578], [-10.396, 12.476, -19.591], [-0.698, 5.457, -19.566], [-3.435, 11.162, -19.58], [-6.908, 11.834, -19.593], [2.747, 4.804, -19.562], [-2.846, 3.393, -18.515], [-8.31, 14.54, -18.531], [-8.95, 9.785, -18.53], [-5.447, 9.103, -18.517], [0.637, 2.7, -18.514], [-2.067, 8.321, -18.5], [-4.33, 5.028, -17.574], [-0.628, 6.66, -17.57], [-3.966, 7.467, -17.572], [-3.502, 9.984, -17.558], [-7.451, 8.265, -17.534], [2.614, 3.575, -17.524], [-10.524, 11.28, -17.534], [-10.25, 13.658, -17.531], [-6.759, 13.052, -17.538], [-0.869, 4.222, -17.495], [-6.992, 10.659, -17.534], [-1.316, 1.822, -17.514], [-2.445, 5.57, -16.405], [-8.652, 12.177, -16.414], [-12.11, 12.759, -16.403], [-5.859, 6.994, -16.38], [-5.19, 11.69, -16.369], [1.043, 4.925, -16.349], [-6.263, 14.241, -15.116], [2.107, 2.387, -15.104], [-1.93, 2.902, -15.006], [-6.351, 9.58, -14.986], [-2.116, 9.69, -14.275], [-2.05, 6.923, -14.235], [-8.306, 14.546, -13.444], [-8.383, 10.231, -13.384], [0.075, 2.245, -13.372], [0.244, 6.395, -13.162], [-4.383, 10.241, -13.149], [-4.17, 6.239, -12.882], [-8.343, 12.43, -12.047], [-12.422, 12.507, -12.044], [0.14, 4.236, -11.892], [-4.286, 12.399, -11.89], [-4.038, 4.156, -11.627], [-4.27, 8.322, -11.622], [-10.382, 12.466, -10.626], [-6.345, 12.455, -10.542], [2.196, 4.171, -10.541], [-1.906, 4.183, -10.41], [-6.399, 8.293, -10.404], [-2.075, 8.31, -10.381], [-10.426, 10.407, -8.961], [-10.345, 14.527, -8.961], [-6.316, 10.411, -8.88], [2.163, 6.219, -8.883], [-2.113, 10.383, -8.814], [-2.042, 6.24, -8.811], [-4.217, 10.385, -7.276], [-8.377, 10.394, -7.288], [0.065, 6.234, -7.277], [-4.155, 6.232, -7.265], [-8.308, 14.54, -7.303], [0.068, 2.07, -7.289], [-8.308, 8.308, -5.92], [-8.308, 12.462, -5.92], [-4.154, 4.154, -5.92], [-4.154, 8.308, -5.92], [0.0, 0.0, -5.92], [0.0, 4.154, -5.92], [-6.231, 12.462, -4.557], [-10.385, 12.462, -4.557], [-2.077, 8.308, -4.557], [-6.231, 8.308, -4.557], [2.077, 4.154, -4.557], [-2.077, 4.154, -4.557], [-6.231, 10.385, -2.96], [-10.385, 10.385, -2.96], [-2.077, 6.231, -2.96], [-6.231, 6.231, -2.96], [2.077, 2.077, -2.96], [-2.077, 2.077, -2.96], [-4.154, 10.385, -1.363], [-8.308, 10.385, -1.363], [0.0, 6.231, -1.363], [-4.154, 6.231, -1.363], [-8.308, 14.54, -1.363], [0.0, 2.077, -1.363], [-8.308, 8.308, 0.0], [-8.308, 12.462, 0.0], [-4.154, 4.154, 0.0], [-4.154, 8.308, 0.0], [0.0, 0.0, 0.0], [0.0, 4.154, 0.0], [-6.231, 12.462, 1.363], [-10.385, 12.462, 1.363], [-2.077, 8.308, 1.363], [-6.231, 8.308, 1.363], [2.077, 4.154, 1.363], [-2.077, 4.154, 1.363], [-6.231, 10.385, 2.96], [-10.385, 10.385, 2.96], [-2.077, 6.231, 2.96], [-6.231, 6.231, 2.96], [2.077, 2.077, 2.96], [-2.077, 2.077, 2.96], [-4.154, 10.385, 4.557], [-8.308, 10.385, 4.557], [0.0, 6.231, 4.557], [-4.154, 6.231, 4.557], [-8.308, 14.54, 4.557], [0.0, 2.077, 4.557], [-8.308, 8.308, 5.92], [-8.308, 12.462, 5.92], [-4.154, 4.154, 5.92], [-4.154, 8.308, 5.92], [0.0, 0.0, 5.92], [0.0, 4.154, 5.92], [-6.241, 12.506, 7.274], [-10.392, 12.504, 7.292], [-2.066, 8.254, 7.274], [-6.23, 8.303, 7.277], [2.077, 4.149, 7.31], [-2.069, 4.101, 7.291], [-6.188, 6.189, 8.825], [-6.278, 10.416, 8.824], [-2.044, 6.169, 8.88], [-6.271, 14.591, 8.881], [2.022, 2.092, 8.95], [-2.029, 2.052, 8.951], [-4.156, 10.377, 10.336], [-4.131, 6.156, 10.454], [-8.334, 10.444, 10.453], [-8.331, 14.631, 10.518], [0.016, 6.124, 10.518], [-0.003, 2.069, 10.652], [-4.204, 8.31, 11.684], [-8.255, 8.289, 11.682], [0.001, 8.199, 11.817], [-8.312, 12.554, 11.815], [4.088, 4.138, 12.056], [0.059, 4.152, 12.055], [-6.148, 12.464, 13.042], [-2.16, 8.278, 13.048], [-6.229, 8.292, 13.081], [-10.345, 12.65, 13.304], [-2.123, 3.939, 13.306], [2.074, 4.141, 13.604], [-2.655, 6.135, 14.543], [-9.814, 10.451, 14.538], [-6.089, 10.44, 14.732], [-2.215, 10.301, 14.738], [1.72, 1.994, 15.313], [-1.734, 2.13, 15.316], [-4.398, 7.918, 16.052], [-8.056, 8.681, 16.051], [-0.824, 7.246, 16.132], [-7.491, 13.498, 16.128], [-5.786, 11.906, 17.146], [-2.514, 8.845, 17.149], [-0.122, 0.862, 17.123], [0.107, 3.266, 17.124], [-6.121, 9.5, 17.159], [-6.329, 7.097, 17.163], [-9.664, 10.158, 17.217], [-2.802, 6.438, 17.227], [-3.228, 4.023, 17.223], [-9.247, 12.571, 17.216], [-8.94, 14.991, 17.261], [0.616, 5.752, 17.27], [2.069, 4.138, 18.051], [-1.304, 4.814, 18.132], [-11.171, 11.771, 18.122], [-4.15, 10.381, 18.13], [-4.766, 5.597, 18.169], [-7.695, 11.003, 18.15], [-0.015, 2.064, 19.141], [-6.223, 8.301, 19.197], [-5.58, 13.082, 19.214], [-2.726, 7.673, 19.22], [0.74, 6.993, 19.233], [-9.071, 13.756, 19.227], [-10.976, 12.962, 20.305], [-7.492, 12.254, 20.274], [2.24, 5.35, 20.208], [-4.631, 6.766, 20.287], [-1.17, 6.054, 20.222], [-3.972, 11.58, 20.267], [-7.154, 14.692, 20.216], [-7.815, 9.837, 20.264], [1.88, 2.925, 20.22], [-0.825, 8.5, 20.296], [-1.518, 3.623, 20.322], [-4.319, 9.183, 20.264], [-9.396, 11.383, 21.34], [-5.895, 10.725, 21.342], [-8.706, 16.236, 21.349], [-3.073, 5.203, 21.376], [0.367, 4.495, 21.355], [-2.401, 10.053, 21.369], [-10.764, 14.184, 22.352], [-7.283, 13.498, 22.343], [-1.755, 2.382, 22.359], [-4.479, 7.97, 22.367], [-1.039, 7.248, 22.356], [-7.944, 8.649, 22.362], [-0.226, 0.834, 23.441], [-9.209, 12.635, 23.412], [0.493, 5.666, 23.449], [-6.356, 7.116, 23.485], [-2.906, 6.383, 23.48], [-5.706, 11.966, 23.425], [-8.839, 15.03, 23.437], [-9.514, 10.217, 23.439], [0.161, 3.238, 23.438], [-2.604, 8.834, 23.458], [-3.317, 3.945, 23.47], [-6.038, 9.547, 23.437]]}, "structure_relaxed_in_r2scan": {"lattice_angstrom": [[4.154, 4.154, 0.0], [-12.462, 12.462, 0.0], [-0.684, -0.7, 44.137]], "species": ["As", "As", "As", "As", "As", "As", "As", "As", "As", "As", "As", "As", "Ni", "Ni", "Ni", "Ni", "Ni", "Ni", "Ni", "Ni", "Ni", "Ni", "Ni", "Ni", "As", "As", "As", "As", "As", "As", "In", "In", "In", "In", "In", "In", "As", "As", "As", "As", "As", "As", "Ga", "Ga", "Ga", "Ga", "Ga", "Ga", "As", "As", "As", "As", "As", "As", "In", "In", "In", "In", "In", "In", "As", "As", "As", "As", "As", "As", "Ga", "Ga", "Ga", "Ga", "Ga", "Ga", "As", "As", "As", "As", "As", "As", "In", "In", "In", "In", "In", "In", "As", "As", "As", "As", "As", "As", "Ga", "Ga", "Ga", "Ga", "Ga", "Ga", "As", "As", "As", "As", "As", "As", "In", "In", "In", "In", "In", "In", "As", "As", "As", "As", "As", "As", "Ga", "Ga", "Ga", "Ga", "Ga", "Ga", "As", "As", "As", "As", "As", "As", "In", "In", "In", "In", "In", "In", "As", "As", "As", "As", "As", "As", "Ga", "Ga", "Ga", "Ga", "Ga", "Ga", "As", "As", "As", "As", "As", "As", "In", "In", "In", "In", "In", "In", "As", "As", "As", "As", "Ni", "Ni", "Ni", "Ni", "Ni", "Ni", "Ni", "Ni", "Ni", "Ni", "Ni", "Ni", "As", "As", "As", "As", "As", "As", "As", "As", "As", "As", "As", "As", "Ni", "Ni", "Ni", "Ni", "Ni", "Ni", "Ni", "Ni", "Ni", "Ni", "Ni", "Ni", "As", "As", "As", "As", "As", "As", "As", "As", "As", "As", "As", "As", "Ni", "Ni", "Ni", "Ni", "Ni", "Ni", "Ni", "Ni", "Ni", "Ni", "Ni", "Ni"], "cartesian_positions_angstrom": [[-4.155, 6.23, -19.612], [-10.407, 12.491, -19.613], [-0.705, 5.458, -19.578], [-3.457, 11.146, -19.578], [-6.924, 11.813, -19.589], [2.735, 4.824, -19.562], [-2.848, 3.382, -18.547], [-8.328, 14.547, -18.573], [-8.959, 9.786, -18.549], [-5.457, 9.104, -18.541], [0.628, 2.705, -18.542], [-2.071, 8.315, -18.52], [-4.322, 5.034, -17.616], [-0.659, 6.66, -17.584], [-3.986, 7.45, -17.613], [-3.472, 9.971, -17.558], [-7.482, 8.253, -17.55], [2.61, 3.576, -17.526], [-10.54, 11.279, -17.558], [-10.254, 13.653, -17.544], [-6.796, 13.049, -17.55], [-0.868, 4.231, -17.511], [-6.996, 10.651, -17.499], [-1.32, 1.822, -17.488], [-2.469, 5.565, -16.41], [-8.678, 12.17, -16.431], [-12.121, 12.753, -16.421], [-5.854, 7.002, -16.388], [-5.194, 11.699, -16.37], [1.02, 4.926, -16.356], [-6.284, 14.246, -15.133], [2.134, 2.366, -15.122], [-1.888, 2.89, -15.029], [-6.395, 9.587, -15.014], [-2.141, 9.673, -14.298], [-2.011, 6.923, -14.252], [-8.302, 14.538, -13.411], [-8.412, 10.208, -13.365], [0.108, 2.256, -13.359], [0.285, 6.394, -13.161], [-4.417, 10.229, -13.162], [-4.164, 6.231, -12.921], [-8.344, 12.412, -12.03], [-12.42, 12.512, -12.03], [0.154, 4.239, -11.872], [-4.294, 12.381, -11.874], [-4.03, 4.158, -11.633], [-4.276, 8.307, -11.636], [-10.383, 12.464, -10.605], [-6.356, 12.445, -10.527], [2.212, 4.175, -10.522], [-1.897, 4.192, -10.412], [-6.404, 8.278, -10.408], [-2.076, 8.307, -10.399], [-10.425, 10.399, -8.948], [-10.342, 14.527, -8.947], [-6.31, 10.394, -8.878], [2.161, 6.23, -8.879], [-2.108, 10.371, -8.819], [-2.043, 6.248, -8.815], [-4.212, 10.381, -7.275], [-8.372, 10.393, -7.287], [0.063, 6.237, -7.275], [-4.154, 6.232, -7.264], [-8.306, 14.54, -7.297], [0.067, 2.07, -7.286], [-8.308, 8.308, -5.92], [-8.308, 12.462, -5.92], [-4.154, 4.154, -5.92], [-4.154, 8.308, -5.92], [0.0, 0.0, -5.92], [0.0, 4.154, -5.92], [-6.231, 12.462, -4.557], [-10.385, 12.462, -4.557], [-2.077, 8.308, -4.557], [-6.231, 8.308, -4.557], [2.077, 4.154, -4.557], [-2.077, 4.154, -4.557], [-6.231, 10.385, -2.96], [-10.385, 10.385, -2.96], [-2.077, 6.231, -2.96], [-6.231, 6.231, -2.96], [2.077, 2.077, -2.96], [-2.077, 2.077, -2.96], [-4.154, 10.385, -1.363], [-8.308, 10.385, -1.363], [0.0, 6.231, -1.363], [-4.154, 6.231, -1.363], [-8.308, 14.54, -1.363], [0.0, 2.077, -1.363], [-8.308, 8.308, 0.0], [-8.308, 12.462, 0.0], [-4.154, 4.154, 0.0], [-4.154, 8.308, 0.0], [0.0, 0.0, 0.0], [0.0, 4.154, 0.0], [-6.231, 12.462, 1.363], [-10.385, 12.462, 1.363], [-2.077, 8.308, 1.363], [-6.231, 8.308, 1.363], [2.077, 4.154, 1.363], [-2.077, 4.154, 1.363], [-6.231, 10.385, 2.96], [-10.385, 10.385, 2.96], [-2.077, 6.231, 2.96], [-6.231, 6.231, 2.96], [2.077, 2.077, 2.96], [-2.077, 2.077, 2.96], [-4.154, 10.385, 4.557], [-8.308, 10.385, 4.557], [0.0, 6.231, 4.557], [-4.154, 6.231, 4.557], [-8.308, 14.54, 4.557], [0.0, 2.077, 4.557], [-8.308, 8.308, 5.92], [-8.308, 12.462, 5.92], [-4.154, 4.154, 5.92], [-4.154, 8.308, 5.92], [0.0, 0.0, 5.92], [0.0, 4.154, 5.92], [-6.241, 12.516, 7.27], [-10.391, 12.517, 7.284], [-2.068, 8.252, 7.27], [-6.231, 8.307, 7.274], [2.077, 4.155, 7.303], [-2.072, 4.099, 7.284], [-6.19, 6.19, 8.821], [-6.273, 10.424, 8.821], [-2.049, 6.167, 8.871], [-6.26, 14.602, 8.871], [2.033, 2.1, 8.943], [-2.034, 2.054, 8.943], [-4.155, 10.381, 10.334], [-4.135, 6.143, 10.45], [-8.328, 10.471, 10.449], [-8.317, 14.649, 10.502], [0.007, 6.12, 10.502], [-0.0, 2.078, 10.624], [-4.192, 8.306, 11.664], [-8.273, 8.305, 11.658], [0.01, 8.196, 11.814], [-8.316, 12.572, 11.811], [4.089, 4.152, 12.041], [0.06, 4.155, 12.045], [-6.149, 12.467, 13.046], [-2.156, 8.299, 13.048], [-6.235, 8.306, 13.046], [-10.347, 12.667, 13.289], [-2.119, 3.945, 13.295], [2.075, 4.149, 13.576], [-2.648, 6.137, 14.551], [-9.823, 10.476, 14.548], [-6.048, 10.425, 14.74], [-2.256, 10.34, 14.735], [1.705, 2.021, 15.307], [-1.728, 2.12, 15.311], [-4.407, 7.984, 16.047], [-8.049, 8.647, 16.057], [-0.811, 7.255, 16.154], [-7.501, 13.487, 16.147], [-5.797, 11.924, 17.142], [-2.504, 8.85, 17.144], [-0.09, 0.865, 17.097], [0.07, 3.277, 17.093], [-6.155, 9.515, 17.185], [-6.305, 7.109, 17.168], [-9.672, 10.166, 17.19], [-2.804, 6.454, 17.198], [-3.237, 4.037, 17.249], [-9.248, 12.584, 17.248], [-8.946, 14.992, 17.23], [0.636, 5.769, 17.255], [2.068, 4.134, 18.034], [-1.297, 4.832, 18.134], [-11.181, 11.774, 18.127], [-4.151, 10.392, 18.158], [-4.762, 5.597, 18.205], [-7.706, 11.034, 18.189], [-0.014, 2.074, 19.125], [-6.22, 8.303, 19.217], [-5.566, 13.107, 19.212], [-2.737, 7.666, 19.215], [0.726, 6.99, 19.247], [-9.06, 13.792, 19.241], [-10.942, 12.965, 20.347], [-7.469, 12.278, 20.33], [2.244, 5.36, 20.204], [-4.648, 6.773, 20.321], [-1.192, 6.055, 20.229], [-3.974, 11.593, 20.292], [-7.129, 14.706, 20.227], [-7.802, 9.847, 20.289], [1.871, 2.935, 20.241], [-0.844, 8.5, 20.34], [-1.552, 3.639, 20.369], [-4.315, 9.185, 20.276], [-9.384, 11.378, 21.364], [-5.894, 10.741, 21.376], [-8.704, 16.24, 21.365], [-3.079, 5.239, 21.401], [0.365, 4.514, 21.373], [-2.412, 10.049, 21.405], [-10.757, 14.206, 22.363], [-7.271, 13.536, 22.362], [-1.75, 2.377, 22.364], [-4.486, 7.978, 22.378], [-1.039, 7.247, 22.367], [-7.942, 8.653, 22.381], [-0.225, 0.846, 23.436], [-9.194, 12.647, 23.413], [0.498, 5.673, 23.46], [-6.364, 7.119, 23.492], [-2.896, 6.389, 23.513], [-5.715, 11.98, 23.456], [-8.851, 15.055, 23.471], [-9.509, 10.238, 23.467], [0.175, 3.248, 23.459], [-2.613, 8.836, 23.478], [-3.294, 3.951, 23.449], [-6.037, 9.559, 23.446]]}}, {"contact_face": "(10-10)", "contact_strains_percent": [1.0, -5.4], "area_angstrom2": 103.5, "formula": "As108Ga30In36Ni48", "electron_barrier_eV": 0.11, "hole_barrier_eV": 0.41, "interface_energy_J_per_m2": 0.96, "rough_electron_barriers_at_the_semiconductors_upper_and_lower_faces_from_the_field_in_its_middle_eV": [0.02, 0.2], "k_mesh": [4, 2, 1], "largest_force_eV_per_angstrom": 0.062, "relaxation_settled": true, "thickest_mixed_layer_angstrom": 0.0, "contact_atoms": 96, "contact_atoms_over_3.6_angstrom_from_the_semiconductors": 67, "structure_from_the_learned_potential": {"lattice_angstrom": [[8.308, 0.0, 0.0], [0.0, 12.462, 0.0], [0.009, -3.161, 44.851]], "species": ["As", "As", "As", "As", "As", "As", "As", "As", "As", "As", "As", "As", "Ni", "Ni", "Ni", "Ni", "Ni", "Ni", "Ni", "Ni", "Ni", "Ni", "Ni", "Ni", "As", "As", "As", "As", "As", "As", "In", "In", "In", "In", "In", "In", "As", "As", "As", "As", "As", "As", "Ga", "Ga", "Ga", "Ga", "Ga", "Ga", "As", "As", "As", "As", "As", "As", "In", "In", "In", "In", "In", "In", "As", "As", "As", "As", "As", "As", "Ga", "Ga", "Ga", "Ga", "Ga", "Ga", "As", "As", "As", "As", "As", "As", "In", "In", "In", "In", "In", "In", "As", "As", "As", "As", "As", "As", "Ga", "Ga", "Ga", "Ga", "Ga", "Ga", "As", "As", "As", "As", "As", "As", "In", "In", "In", "In", "In", "In", "As", "As", "As", "As", "As", "As", "Ga", "Ga", "Ga", "Ga", "Ga", "Ga", "As", "As", "As", "As", "As", "As", "In", "In", "In", "In", "In", "In", "As", "As", "As", "As", "As", "As", "Ga", "Ga", "Ga", "Ga", "Ga", "Ga", "As", "As", "As", "As", "As", "As", "In", "In", "In", "In", "In", "In", "As", "As", "As", "As", "As", "As", "Ni", "Ni", "Ni", "Ni", "Ni", "Ni", "Ni", "Ni", "Ni", "Ni", "Ni", "Ni", "As", "As", "As", "As", "As", "As", "As", "As", "As", "As", "As", "As", "Ni", "Ni", "Ni", "Ni", "Ni", "Ni", "Ni", "Ni", "Ni", "Ni", "Ni", "Ni", "As", "As", "As", "As", "As", "As", "As", "As", "As", "As", "As", "As", "Ni", "Ni", "Ni", "Ni", "Ni", "Ni", "Ni", "Ni", "Ni", "Ni", "Ni", "Ni"], "cartesian_positions_angstrom": [[6.88, 2.069, -19.681], [1.364, 6.251, -19.698], [1.433, 0.106, -19.644], [6.884, 8.293, -19.656], [4.12, 10.382, -19.596], [4.153, 4.196, -19.601], [1.497, 3.296, -18.6], [6.794, 5.079, -18.62], [4.097, 0.951, -18.576], [4.195, 7.414, -18.59], [7.078, 11.638, -18.55], [1.219, 9.198, -18.571], [0.568, 5.322, -17.695], [7.714, 3.042, -17.715], [0.96, 11.327, -17.662], [7.34, 9.497, -17.67], [2.132, 7.187, -17.652], [6.147, 1.181, -17.598], [1.95, 1.2, -17.576], [6.34, 7.172, -17.582], [5.025, 11.293, -17.557], [3.251, 9.529, -17.514], [3.644, 3.051, -17.516], [4.652, 5.318, -17.531], [8.225, 0.768, -16.572], [0.074, 7.588, -16.575], [5.34, 9.118, -16.456], [2.963, 11.717, -16.447], [2.536, 5.0, -16.454], [5.765, 3.377, -16.443], [2.299, 2.247, -15.134], [6.018, 6.088, -15.144], [6.143, 11.013, -14.693], [2.18, 9.767, -14.726], [2.1, 6.845, -14.487], [6.195, 1.478, -14.509], [0.171, 2.12, -13.355], [8.129, 6.202, -13.345], [0.014, 10.388, -13.324], [4.264, 6.276, -13.15], [4.049, 2.051, -13.144], [4.148, 10.393, -13.072], [0.104, 0.021, -11.944], [8.212, 8.301, -11.937], [8.307, 4.16, -11.928], [4.157, 4.166, -11.842], [4.252, 8.334, -11.748], [4.057, 12.453, -11.746], [2.045, 8.287, -10.556], [6.269, 0.026, -10.562], [6.252, 4.136, -10.506], [2.059, 4.179, -10.51], [6.285, 8.318, -10.395], [2.025, 12.463, -10.394], [2.067, 6.254, -8.904], [6.239, 2.058, -8.906], [6.25, 10.454, -8.889], [2.057, 10.326, -8.888], [6.246, 6.196, -8.869], [2.061, 2.122, -8.869], [-0.0, 10.386, -7.27], [8.295, 2.084, -7.275], [8.321, 6.226, -7.274], [4.154, 10.386, -7.301], [4.162, 2.08, -7.295], [4.146, 6.23, -7.295], [0.0, 0.0, -5.92], [8.308, 4.154, -5.92], [8.308, 8.308, -5.92], [4.154, 12.462, -5.92], [4.154, 4.154, -5.92], [4.154, 8.308, -5.92], [6.231, 0.0, -4.557], [6.231, 4.154, -4.557], [6.231, 8.308, -4.557], [2.077, 12.462, -4.557], [2.077, 4.154, -4.557], [2.077, 8.308, -4.557], [6.231, 10.385, -2.96], [6.231, 2.077, -2.96], [6.231, 6.231, -2.96], [2.077, 10.385, -2.96], [2.077, 2.077, -2.96], [2.077, 6.231, -2.96], [0.0, 10.385, -1.363], [8.308, 2.077, -1.363], [8.308, 6.231, -1.363], [4.154, 10.385, -1.363], [4.154, 2.077, -1.363], [4.154, 6.231, -1.363], [0.0, 0.0, 0.0], [8.308, 4.154, 0.0], [8.308, 8.308, 0.0], [4.154, 12.462, 0.0], [4.154, 4.154, 0.0], [4.154, 8.308, 0.0], [6.231, 0.0, 1.363], [6.231, 4.154, 1.363], [6.231, 8.308, 1.363], [2.077, 12.462, 1.363], [2.077, 4.154, 1.363], [2.077, 8.308, 1.363], [6.231, 10.385, 2.96], [6.231, 2.077, 2.96], [6.231, 6.231, 2.96], [2.077, 10.385, 2.96], [2.077, 2.077, 2.96], [2.077, 6.231, 2.96], [0.0, 10.385, 4.557], [8.308, 2.077, 4.557], [8.308, 6.231, 4.557], [4.154, 10.385, 4.557], [4.154, 2.077, 4.557], [4.154, 6.231, 4.557], [0.0, 0.0, 5.92], [8.308, 4.154, 5.92], [8.308, 8.308, 5.92], [4.154, 12.462, 5.92], [4.154, 4.154, 5.92], [4.154, 8.308, 5.92], [6.227, -0.003, 7.282], [6.225, 4.16, 7.279], [6.231, 8.31, 7.304], [2.078, 12.452, 7.305], [2.084, 4.139, 7.28], [2.082, 8.301, 7.284], [2.116, 6.216, 8.862], [6.186, 2.082, 8.859], [6.227, 6.221, 8.894], [6.239, 10.4, 8.897], [2.063, 10.362, 8.898], [2.076, 2.078, 8.895], [0.037, 6.201, 10.446], [8.263, 2.09, 10.444], [4.152, 10.378, 10.491], [8.305, 10.378, 10.521], [4.156, 6.2, 10.521], [4.15, 2.091, 10.521], [8.305, 4.144, 11.812], [0.011, 0.054, 11.829], [8.291, 8.238, 11.829], [4.225, 8.302, 11.85], [4.074, 12.452, 11.853], [4.152, 4.145, 11.934], [6.2, 12.316, 13.149], [2.102, 8.427, 13.149], [6.245, 8.093, 13.271], [2.055, 0.189, 13.274], [6.293, 4.252, 13.287], [2.012, 4.034, 13.288], [6.567, 1.978, 14.536], [1.736, 6.304, 14.537], [1.412, 10.499, 14.63], [6.889, 10.242, 14.631], [6.03, 6.157, 15.229], [2.279, 2.13, 15.224], [0.053, 7.077, 16.646], [8.253, 1.226, 16.647], [5.362, 2.778, 16.769], [2.934, 5.526, 16.775], [5.62, 9.503, 16.816], [2.663, 11.249, 16.825], [5.072, 5.011, 17.581], [3.224, 3.292, 17.584], [2.111, 1.027, 17.679], [6.194, 7.268, 17.695], [7.725, 9.198, 17.862], [0.574, 11.565, 17.898], [3.585, 9.28, 17.915], [4.695, 11.462, 17.936], [7.408, 3.175, 17.922], [0.878, 5.111, 17.9], [6.342, 0.898, 17.957], [1.956, 7.374, 17.993], [4.139, 7.155, 18.798], [4.168, 1.147, 18.779], [6.815, 11.203, 18.814], [1.471, 9.536, 18.826], [1.259, 2.996, 18.803], [7.038, 5.298, 18.814], [4.165, 4.172, 19.74], [6.903, 8.234, 19.863], [1.436, 0.099, 19.858], [4.132, 10.341, 19.951], [6.887, 2.033, 19.925], [1.372, 6.194, 19.932], [7.646, 12.423, 20.89], [7.604, 6.213, 21.01], [4.77, 2.12, 20.893], [2.038, 10.404, 20.975], [4.86, 8.28, 20.994], [2.103, 4.115, 20.877], [6.227, 10.363, 20.975], [6.237, 4.141, 20.87], [3.484, 12.436, 20.964], [0.7, 8.281, 20.916], [3.487, 6.2, 20.911], [0.655, 2.098, 20.99], [8.293, 10.347, 22.05], [8.315, 4.157, 22.039], [5.556, 12.486, 22.029], [2.768, 8.278, 22.063], [5.527, 6.205, 22.077], [2.751, 2.05, 22.05], [8.305, 1.02, 23.021], [8.295, 7.249, 23.052], [5.515, 3.106, 22.993], [2.753, 11.37, 23.042], [5.568, 9.348, 23.05], [2.763, 5.189, 23.003], [6.216, 1.024, 24.095], [6.217, 7.257, 24.209], [3.459, 3.096, 24.141], [0.663, 11.441, 24.136], [3.511, 9.302, 24.134], [0.689, 5.17, 24.106], [4.814, 11.425, 24.146], [4.82, 5.178, 24.12], [2.105, 1.0, 24.106], [7.657, 9.308, 24.128], [2.052, 7.274, 24.182], [7.596, 3.092, 24.103]]}, "structure_relaxed_in_r2scan": {"lattice_angstrom": [[8.308, 0.0, 0.0], [0.0, 12.462, 0.0], [0.019, -3.156, 44.848]], "species": ["As", "As", "As", "As", "As", "As", "As", "As", "As", "As", "As", "As", "Ni", "Ni", "Ni", "Ni", "Ni", "Ni", "Ni", "Ni", "Ni", "Ni", "Ni", "Ni", "As", "As", "As", "As", "As", "As", "In", "In", "In", "In", "In", "In", "As", "As", "As", "As", "As", "As", "Ga", "Ga", "Ga", "Ga", "Ga", "Ga", "As", "As", "As", "As", "As", "As", "In", "In", "In", "In", "In", "In", "As", "As", "As", "As", "As", "As", "Ga", "Ga", "Ga", "Ga", "Ga", "Ga", "As", "As", "As", "As", "As", "As", "In", "In", "In", "In", "In", "In", "As", "As", "As", "As", "As", "As", "Ga", "Ga", "Ga", "Ga", "Ga", "Ga", "As", "As", "As", "As", "As", "As", "In", "In", "In", "In", "In", "In", "As", "As", "As", "As", "As", "As", "Ga", "Ga", "Ga", "Ga", "Ga", "Ga", "As", "As", "As", "As", "As", "As", "In", "In", "In", "In", "In", "In", "As", "As", "As", "As", "As", "As", "Ga", "Ga", "Ga", "Ga", "Ga", "Ga", "As", "As", "As", "As", "As", "As", "In", "In", "In", "In", "In", "In", "As", "As", "As", "As", "As", "As", "Ni", "Ni", "Ni", "Ni", "Ni", "Ni", "Ni", "Ni", "Ni", "Ni", "Ni", "Ni", "As", "As", "As", "As", "As", "As", "As", "As", "As", "As", "As", "As", "Ni", "Ni", "Ni", "Ni", "Ni", "Ni", "Ni", "Ni", "Ni", "Ni", "Ni", "Ni", "As", "As", "As", "As", "As", "As", "As", "As", "As", "As", "As", "As", "Ni", "Ni", "Ni", "Ni", "Ni", "Ni", "Ni", "Ni", "Ni", "Ni", "Ni", "Ni"], "cartesian_positions_angstrom": [[6.885, 2.095, -19.677], [1.343, 6.23, -19.688], [1.415, 0.078, -19.654], [6.874, 8.29, -19.661], [4.118, 10.377, -19.572], [4.139, 4.19, -19.609], [1.492, 3.277, -18.611], [6.799, 5.114, -18.636], [4.114, 0.954, -18.588], [4.167, 7.409, -18.602], [7.073, 11.64, -18.559], [1.225, 9.197, -18.589], [0.562, 5.309, -17.677], [7.715, 3.051, -17.714], [0.957, 11.309, -17.662], [7.339, 9.51, -17.687], [2.118, 7.188, -17.648], [6.148, 1.186, -17.595], [1.972, 1.187, -17.599], [6.293, 7.187, -17.577], [5.05, 11.275, -17.523], [3.215, 9.554, -17.471], [3.64, 3.044, -17.521], [4.648, 5.312, -17.555], [8.25, 0.758, -16.6], [0.033, 7.594, -16.594], [5.321, 9.112, -16.457], [2.976, 11.728, -16.451], [2.531, 4.995, -16.461], [5.772, 3.382, -16.458], [2.276, 2.268, -15.16], [6.048, 6.075, -15.164], [6.145, 11.013, -14.691], [2.176, 9.746, -14.732], [2.124, 6.855, -14.506], [6.181, 1.452, -14.532], [0.158, 2.108, -13.356], [8.148, 6.212, -13.34], [0.016, 10.386, -13.31], [4.287, 6.265, -13.157], [4.035, 2.055, -13.158], [4.144, 10.393, -13.069], [0.106, 0.019, -11.938], [8.214, 8.3, -11.929], [8.311, 4.156, -11.936], [4.161, 4.16, -11.84], [4.26, 8.322, -11.751], [4.055, 12.462, -11.749], [2.049, 8.286, -10.555], [6.268, 0.029, -10.56], [6.256, 4.14, -10.507], [2.06, 4.173, -10.511], [6.287, 8.32, -10.386], [2.026, 12.462, -10.387], [2.07, 6.248, -8.907], [6.242, 2.063, -8.908], [6.25, 10.457, -8.888], [2.06, 10.323, -8.889], [6.247, 6.196, -8.869], [2.064, 2.12, -8.868], [0.001, 10.386, -7.271], [8.296, 2.084, -7.275], [8.322, 6.225, -7.275], [4.155, 10.387, -7.298], [4.163, 2.08, -7.293], [4.148, 6.229, -7.293], [0.0, 0.0, -5.92], [8.308, 4.154, -5.92], [8.308, 8.308, -5.92], [4.154, 12.462, -5.92], [4.154, 4.154, -5.92], [4.154, 8.308, -5.92], [6.231, 0.0, -4.557], [6.231, 4.154, -4.557], [6.231, 8.308, -4.557], [2.077, 12.462, -4.557], [2.077, 4.154, -4.557], [2.077, 8.308, -4.557], [6.231, 10.385, -2.96], [6.231, 2.077, -2.96], [6.231, 6.231, -2.96], [2.077, 10.385, -2.96], [2.077, 2.077, -2.96], [2.077, 6.231, -2.96], [0.0, 10.385, -1.363], [8.308, 2.077, -1.363], [8.308, 6.231, -1.363], [4.154, 10.385, -1.363], [4.154, 2.077, -1.363], [4.154, 6.231, -1.363], [0.0, 0.0, 0.0], [8.308, 4.154, 0.0], [8.308, 8.308, 0.0], [4.154, 12.462, 0.0], [4.154, 4.154, 0.0], [4.154, 8.308, 0.0], [6.231, 0.0, 1.363], [6.231, 4.154, 1.363], [6.231, 8.308, 1.363], [2.077, 12.462, 1.363], [2.077, 4.154, 1.363], [2.077, 8.308, 1.363], [6.231, 10.385, 2.96], [6.231, 2.077, 2.96], [6.231, 6.231, 2.96], [2.077, 10.385, 2.96], [2.077, 2.077, 2.96], [2.077, 6.231, 2.96], [0.0, 10.385, 4.557], [8.308, 2.077, 4.557], [8.308, 6.231, 4.557], [4.154, 10.385, 4.557], [4.154, 2.077, 4.557], [4.154, 6.231, 4.557], [0.0, 0.0, 5.92], [8.308, 4.154, 5.92], [8.308, 8.308, 5.92], [4.154, 12.462, 5.92], [4.154, 4.154, 5.92], [4.154, 8.308, 5.92], [6.227, -0.002, 7.282], [6.225, 4.164, 7.276], [6.231, 8.313, 7.303], [2.077, 12.453, 7.303], [2.083, 4.14, 7.277], [2.081, 8.304, 7.282], [2.118, 6.217, 8.862], [6.187, 2.085, 8.861], [6.228, 6.222, 8.898], [6.241, 10.403, 8.903], [2.066, 10.363, 8.903], [2.077, 2.08, 8.899], [0.04, 6.206, 10.439], [8.263, 2.095, 10.439], [4.153, 10.383, 10.494], [8.307, 10.383, 10.522], [4.156, 6.21, 10.516], [4.15, 2.089, 10.516], [8.305, 4.15, 11.814], [0.007, 0.062, 11.838], [8.299, 8.24, 11.835], [4.236, 8.306, 11.86], [4.07, 12.457, 11.863], [4.152, 4.15, 11.923], [6.192, 12.322, 13.152], [2.114, 8.441, 13.149], [6.251, 8.088, 13.276], [2.056, 0.208, 13.282], [6.285, 4.243, 13.275], [2.017, 4.058, 13.274], [6.547, 1.979, 14.563], [1.76, 6.323, 14.561], [1.39, 10.509, 14.641], [6.912, 10.248, 14.641], [5.996, 6.124, 15.245], [2.308, 2.175, 15.241], [0.066, 7.052, 16.649], [8.241, 1.26, 16.661], [5.338, 2.754, 16.797], [2.955, 5.553, 16.803], [5.611, 9.464, 16.819], [2.68, 11.288, 16.824], [5.101, 4.966, 17.578], [3.186, 3.335, 17.555], [2.1, 1.055, 17.694], [6.195, 7.236, 17.678], [7.722, 9.167, 17.877], [0.574, 11.582, 17.891], [3.568, 9.301, 17.924], [4.718, 11.444, 17.95], [7.398, 3.196, 17.921], [0.89, 5.094, 17.883], [6.322, 0.888, 17.966], [1.968, 7.389, 18.013], [4.167, 7.208, 18.817], [4.142, 1.094, 18.797], [6.83, 11.191, 18.822], [1.463, 9.554, 18.826], [1.253, 2.996, 18.82], [7.047, 5.307, 18.827], [4.162, 4.16, 19.739], [6.895, 8.24, 19.873], [1.422, 0.068, 19.868], [4.134, 10.339, 19.963], [6.894, 2.025, 19.921], [1.374, 6.186, 19.928], [7.653, 12.402, 20.914], [7.612, 6.216, 21.01], [4.774, 2.112, 20.871], [2.04, 10.41, 20.978], [4.854, 8.263, 21.006], [2.098, 4.11, 20.88], [6.225, 10.35, 20.971], [6.24, 4.138, 20.85], [3.476, 12.45, 20.963], [0.702, 8.293, 20.883], [3.5, 6.186, 20.878], [0.649, 2.089, 20.986], [8.286, 10.322, 22.044], [8.314, 4.158, 22.039], [5.55, 12.471, 22.033], [2.764, 8.275, 22.062], [5.525, 6.184, 22.079], [2.757, 2.067, 22.05], [8.304, 1.018, 23.023], [8.302, 7.256, 23.047], [5.505, 3.106, 22.976], [2.77, 11.377, 23.038], [5.561, 9.334, 23.048], [2.768, 5.196, 22.986], [6.211, 1.026, 24.097], [6.231, 7.255, 24.205], [3.454, 3.1, 24.144], [0.679, 11.431, 24.114], [3.513, 9.289, 24.15], [0.7, 5.154, 24.117], [4.818, 11.422, 24.158], [4.817, 5.188, 24.123], [2.102, 1.006, 24.102], [7.644, 9.326, 24.134], [2.064, 7.256, 24.166], [7.584, 3.095, 24.086]]}}, {"contact_face": "(0001)", "contact_strains_percent": [-2.1, -5.8], "area_angstrom2": 51.8, "formula": "As60Ga15In12Ni32", "electron_barrier_eV": 0.03, "hole_barrier_eV": 0.49, "interface_energy_J_per_m2": 0.81, "rough_electron_barriers_at_the_semiconductors_upper_and_lower_faces_from_the_field_in_its_middle_eV": [0.11, -0.06], "k_mesh": [6, 4, 1], "largest_force_eV_per_angstrom": 0.101, "relaxation_settled": true, "thickest_mixed_layer_angstrom": 0.0, "contact_atoms": 62, "contact_atoms_over_3.6_angstrom_from_the_semiconductors": 45, "structure_from_the_learned_potential": {"lattice_angstrom": [[4.154, 4.154, 0.0], [-8.308, 4.154, 0.0], [-3.726, -1.083, 44.839]], "species": ["Ni", "Ni", "Ni", "Ni", "Ni", "As", "As", "As", "As", "As", "Ni", "Ni", "Ni", "Ni", "As", "As", "As", "Ga", "Ga", "Ga", "As", "As", "As", "In", "In", "In", "As", "As", "As", "Ga", "Ga", "Ga", "As", "As", "As", "In", "In", "In", "As", "As", "As", "Ga", "Ga", "Ga", "As", "As", "As", "In", "In", "In", "As", "As", "As", "Ga", "Ga", "Ga", "As", "As", "As", "In", "In", "In", "As", "As", "As", "Ga", "Ga", "Ga", "As", "As", "As", "Ni", "Ni", "Ni", "As", "As", "As", "As", "As", "Ni", "Ni", "Ni", "Ni", "Ni", "As", "As", "As", "As", "As", "Ni", "Ni", "Ni", "Ni", "Ni", "As", "As", "As", "As", "As", "Ni", "Ni", "Ni", "Ni", "Ni", "As", "As", "As", "As", "As", "Ni", "Ni", "Ni", "Ni", "Ni", "As", "As", "As", "As", "As"], "cartesian_positions_angstrom": [[-5.017, 5.082, -17.272], [-1.422, 6.162, -17.198], [-2.607, 2.662, -17.165], [0.189, 0.512, -17.087], [0.829, 3.251, -16.927], [-3.522, 6.665, -16.266], [2.23, 4.809, -15.877], [-1.122, 4.095, -15.904], [-4.417, 3.333, -15.598], [1.327, 1.642, -15.237], [-4.748, 5.476, -14.801], [-1.925, 6.007, -14.634], [-2.374, 2.593, -14.623], [-4.213, 8.081, -14.569], [-0.408, 2.112, -13.391], [-0.026, 6.154, -13.204], [-3.614, 6.249, -13.01], [-0.04, 0.104, -11.885], [-4.189, 4.064, -11.823], [0.014, 4.093, -11.837], [2.083, 4.117, -10.491], [-6.263, 4.243, -10.501], [-2.078, 4.118, -10.483], [-2.086, 6.253, -8.945], [-2.087, 2.057, -8.875], [-6.21, 6.244, -8.829], [-0.025, 6.233, -7.308], [-4.121, 6.234, -7.284], [-0.007, 2.075, -7.283], [-4.154, 4.154, -5.92], [0.0, 0.0, -5.92], [0.0, 4.154, -5.92], [-6.231, 4.154, -4.557], [2.077, 4.154, -4.557], [-2.077, 4.154, -4.557], [-2.077, 6.231, -2.96], [2.077, 2.077, -2.96], [-2.077, 2.077, -2.96], [0.0, 6.231, -1.363], [-4.154, 6.231, -1.363], [0.0, 2.077, -1.363], [-4.154, 4.154, 0.0], [0.0, 0.0, 0.0], [0.0, 4.154, 0.0], [-6.231, 4.154, 1.363], [2.077, 4.154, 1.363], [-2.077, 4.154, 1.363], [-2.077, 6.231, 2.96], [2.077, 2.077, 2.96], [-2.077, 2.077, 2.96], [0.0, 6.231, 4.557], [-4.154, 6.231, 4.557], [0.0, 2.077, 4.557], [-4.154, 4.154, 5.92], [0.0, 0.0, 5.92], [0.0, 4.154, 5.92], [-6.236, 4.13, 7.288], [2.082, 4.147, 7.28], [-2.078, 4.167, 7.3], [2.055, 2.058, 8.86], [-2.038, 2.074, 8.871], [-2.102, 6.235, 8.933], [0.045, 6.191, 10.449], [-4.233, 6.266, 10.503], [0.022, 2.075, 10.53], [-4.101, 4.139, 11.754], [0.077, 4.151, 11.885], [4.066, 4.183, 11.934], [-6.213, 3.726, 13.017], [-2.049, 4.219, 13.172], [2.024, 4.564, 13.414], [-1.926, 6.137, 14.608], [-2.639, 2.414, 14.616], [-5.574, 4.845, 14.843], [2.292, 2.871, 15.337], [-3.422, 4.502, 15.567], [-0.059, 5.357, 15.886], [-0.912, 1.995, 16.057], [-6.835, 3.593, 16.184], [3.518, 4.004, 17.056], [0.694, 3.419, 16.997], [-2.135, 5.702, 17.199], [-2.885, 2.717, 17.181], [-5.19, 5.04, 17.285], [-3.991, 6.402, 18.667], [-4.807, 3.046, 18.415], [1.867, 4.771, 18.554], [1.008, 1.416, 18.235], [-1.389, 3.907, 18.473], [3.939, 4.322, 19.768], [-5.562, 4.863, 19.799], [-2.819, 2.498, 19.8], [0.406, 3.242, 19.751], [-1.992, 5.946, 19.83], [-6.765, 3.626, 21.345], [-3.446, 4.435, 20.943], [-0.917, 1.942, 21.256], [2.41, 2.804, 20.865], [-0.124, 5.266, 21.104], [3.62, 4.021, 22.446], [-5.203, 5.168, 22.384], [-2.874, 2.477, 22.431], [0.591, 3.438, 22.406], [-2.181, 5.759, 22.44], [-3.974, 6.392, 23.965], [-4.802, 3.082, 23.592], [1.855, 4.716, 23.931], [1.022, 1.407, 23.498], [-1.455, 3.892, 23.685], [3.967, 4.348, 25.049], [-5.501, 4.893, 25.015], [-2.818, 2.502, 25.106], [0.341, 3.185, 25.074], [-1.955, 5.895, 25.045], [-6.695, 3.569, 26.509], [-3.423, 4.392, 26.234], [-0.958, 1.946, 26.572], [2.396, 2.791, 26.164], [-0.128, 5.245, 26.332]]}, "structure_relaxed_in_r2scan": {"lattice_angstrom": [[4.154, 4.154, 0.0], [-8.308, 4.154, 0.0], [-3.736, -1.025, 44.831]], "species": ["Ni", "Ni", "Ni", "Ni", "Ni", "As", "As", "As", "As", "As", "Ni", "Ni", "Ni", "Ni", "As", "As", "As", "Ga", "Ga", "Ga", "As", "As", "As", "In", "In", "In", "As", "As", "As", "Ga", "Ga", "Ga", "As", "As", "As", "In", "In", "In", "As", "As", "As", "Ga", "Ga", "Ga", "As", "As", "As", "In", "In", "In", "As", "As", "As", "Ga", "Ga", "Ga", "As", "As", "As", "In", "In", "In", "As", "As", "As", "Ga", "Ga", "Ga", "As", "As", "As", "Ni", "Ni", "Ni", "As", "As", "As", "As", "As", "Ni", "Ni", "Ni", "Ni", "Ni", "As", "As", "As", "As", "As", "Ni", "Ni", "Ni", "Ni", "Ni", "As", "As", "As", "As", "As", "Ni", "Ni", "Ni", "Ni", "Ni", "As", "As", "As", "As", "As", "Ni", "Ni", "Ni", "Ni", "Ni", "As", "As", "As", "As", "As"], "cartesian_positions_angstrom": [[-4.975, 5.051, -17.285], [-1.457, 6.076, -17.2], [-2.506, 2.614, -17.148], [0.18, 0.473, -17.102], [0.809, 3.289, -16.961], [-3.512, 6.64, -16.252], [2.24, 4.793, -15.817], [-1.106, 4.095, -15.838], [-4.437, 3.322, -15.589], [1.318, 1.664, -15.226], [-4.778, 5.463, -14.814], [-1.924, 6.016, -14.617], [-2.401, 2.585, -14.614], [-4.17, 8.088, -14.608], [-0.416, 2.146, -13.37], [-0.037, 6.179, -13.175], [-3.661, 6.264, -13.019], [-0.047, 0.106, -11.898], [-4.19, 4.095, -11.824], [0.015, 4.109, -11.84], [2.082, 4.127, -10.494], [-6.279, 4.25, -10.503], [-2.078, 4.123, -10.479], [-2.089, 6.259, -8.947], [-2.081, 2.062, -8.877], [-6.214, 6.25, -8.834], [-0.022, 6.233, -7.303], [-4.125, 6.236, -7.279], [-0.005, 2.076, -7.275], [-4.154, 4.154, -5.92], [0.0, 0.0, -5.92], [0.0, 4.154, -5.92], [-6.231, 4.154, -4.557], [2.077, 4.154, -4.557], [-2.077, 4.154, -4.557], [-2.077, 6.231, -2.96], [2.077, 2.077, -2.96], [-2.077, 2.077, -2.96], [0.0, 6.231, -1.363], [-4.154, 6.231, -1.363], [0.0, 2.077, -1.363], [-4.154, 4.154, 0.0], [0.0, 0.0, 0.0], [0.0, 4.154, 0.0], [-6.231, 4.154, 1.363], [2.077, 4.154, 1.363], [-2.077, 4.154, 1.363], [-2.077, 6.231, 2.96], [2.077, 2.077, 2.96], [-2.077, 2.077, 2.96], [0.0, 6.231, 4.557], [-4.154, 6.231, 4.557], [0.0, 2.077, 4.557], [-4.154, 4.154, 5.92], [0.0, 0.0, 5.92], [0.0, 4.154, 5.92], [-6.235, 4.135, 7.28], [2.082, 4.149, 7.271], [-2.079, 4.168, 7.295], [2.055, 2.065, 8.86], [-2.035, 2.069, 8.87], [-2.098, 6.239, 8.93], [0.047, 6.188, 10.446], [-4.227, 6.284, 10.493], [0.02, 2.077, 10.528], [-4.118, 4.147, 11.75], [0.062, 4.153, 11.897], [4.071, 4.191, 11.943], [-6.212, 3.759, 13.008], [-2.075, 4.23, 13.166], [2.016, 4.575, 13.405], [-1.914, 6.154, 14.594], [-2.64, 2.434, 14.621], [-5.583, 4.839, 14.871], [2.265, 2.861, 15.298], [-3.429, 4.508, 15.541], [-0.062, 5.32, 15.816], [-0.864, 1.943, 16.005], [-6.869, 3.589, 16.164], [3.484, 3.95, 17.079], [0.705, 3.424, 17.007], [-2.101, 5.731, 17.196], [-2.849, 2.557, 17.183], [-5.215, 5.086, 17.284], [-3.982, 6.388, 18.648], [-4.794, 3.057, 18.342], [1.87, 4.784, 18.562], [0.988, 1.407, 18.215], [-1.355, 3.876, 18.356], [3.966, 4.318, 19.808], [-5.576, 4.816, 19.807], [-2.759, 2.539, 19.806], [0.376, 3.249, 19.762], [-2.019, 6.035, 19.85], [-6.767, 3.627, 21.374], [-3.438, 4.443, 20.96], [-0.913, 1.949, 21.259], [2.412, 2.79, 20.846], [-0.131, 5.281, 21.017], [3.595, 4.041, 22.461], [-5.202, 5.167, 22.386], [-2.906, 2.423, 22.429], [0.617, 3.48, 22.386], [-2.158, 5.771, 22.455], [-3.986, 6.411, 23.985], [-4.806, 3.087, 23.67], [1.856, 4.717, 23.953], [1.035, 1.435, 23.49], [-1.448, 3.873, 23.642], [3.98, 4.403, 25.039], [-5.526, 4.944, 25.009], [-2.8, 2.532, 25.068], [0.357, 3.162, 25.039], [-1.993, 5.79, 25.049], [-6.697, 3.543, 26.481], [-3.404, 4.32, 26.383], [-0.946, 1.976, 26.601], [2.393, 2.796, 26.228], [-0.13, 5.259, 26.315]]}}], "notes_on_the_results": {"notes": ["the chemical potentials given are in the middle of the range that the two crystals allow; the search could add or remove atoms at those, as if from a reservoir, and the interface energy includes what that gained; had the two crystals been their only source, with pure elements left over, the same cells would give about 1.4 J/m², or less if those elements reacted in turn", "at electron barriers under 0.17 eV the Fermi level is inside r²SCAN's own conduction band, whose electrons may hold the barrier up", "the calculated gap is 0.2 to 0.4 eV narrower than the measured one"]}, "run_times": ["structure search with the learned potential PET-MAD, 3 runs (119 to 222 atoms): 599 to 1,211 s each on 16 vCPUs (AMD EPYC).", "r²SCAN relaxation in our DFT code, 2 runs (220 to 222 atoms): 279 to 365 s each on 60 vCPUs (AMD EPYC).", "r²SCAN single point in our DFT code (220 atoms): 769 s on 60 vCPUs (AMD EPYC).", "r²SCAN single point in our DFT code (222 atoms): 673 s on 60 vCPUs (Intel Xeon).", "r²SCAN relaxation in our DFT code (119 atoms): 317 s on 16 vCPUs (Intel Xeon).", "r²SCAN single point in our DFT code (119 atoms): 363 s on 16 vCPUs (AMD EPYC)."]}